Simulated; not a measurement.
{"formula": "MgCo2O4", "space_group": "Fd-3m", "property": "electronic permittivity and Born charges", "method": {"name": "HSE06 perturbation theory, with the ions held, on the structure from r²SCAN+U (U = 2.3 eV on Co)", "program": "dft", "known_error": "In our tests of HSE06 on 19 crystals without moments, the electronic permittivity was typically 2% from the measured one, and at worst 35% too low."}, "notes": ["The indices and the reflectance, at normal incidence, hold well below the gap and above the vibrations, and the polarisability is by Clausius and Mossotti's relation.", "Tensors have x along a and y in the plane of a and b, and a Born tensor is that of the atom at its site's listed position, with a row for each direction of the field.", "The structure's stability wasn't tested in HSE06.", "The remaining notes are on the crystal's structure and ground state.", "In a compound of low-spin Fe, Co or Ni without moments, the gap in r²SCAN+U can be too wide as well as too narrow."], "structure": {"origin_choice": 2, "cell": {"a": 8.088}, "sites": [["Mg", "8a", 0.125, 0.125, 0.125], ["Co", "16d", 0.5, 0.5, 0.5], ["O", "32e", 0.2637, 0.2637, 0.2637]], "relaxed_in": "r²SCAN+U (U = 2.3 eV on Co)", "starting_structure": "a calculated one from the Materials Project"}, "values": {"electronic_permittivity": 4.78, "refractive_index": 2.19, "principal_refractive_indices": [2.186, 2.186, 2.186], "birefringence": 0.0, "reflectance_below_the_gap": 0.139, "electronic_polarisability_Å3_per_formula_unit": 8.8, "electronic_permittivity_tensor": [[4.78, 0, 0], [0, 4.78, 0], [0, 0, 4.78]], "born_charges_e": [{"site": "Mg", "mean": 2.22}, {"site": "Co", "mean": 2.47, "tensor": [[2.47, 0.77, 0.77], [0.77, 2.47, 0.77], [0.77, 0.77, 2.47]]}, {"site": "O", "mean": -1.79, "tensor": [[-1.79, 0.19, 0.19], [0.19, -1.79, 0.19], [0.19, 0.19, -1.79]]}]}, "ground_state": {"method": "r²SCAN+U", "program": "dft", "energy_above_hull_meV_per_atom": 0, "magnetic_order": "none"}, "run_times": {"this_property": ["HSE06 single point (14 atoms, 3×3×3 k-mesh): 9 s on 16 vCPUs (AMD EPYC).", "HSE06 DFPT permittivity and Born charges with their ground state (14 atoms, 3×3×3 k-mesh, further k-points of its own for the field's response): 22 s on 16 vCPUs (AMD EPYC).", "Together these used 8.3 vCPU-minutes."]}}